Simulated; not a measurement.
{"formula": "PbFeNpO6", "space_group": "P-31c", "property": "orbital make-up of the electronic states", "method": {"name": "r²SCAN+U (U = 2.5 eV on Fe and 1 eV on Np), with Löwdin's projections of the states", "program": "dft", "known_error": "We haven't tested it with a U on an f shell, and without a U another choice of orbitals often changes a share by 10 to 60% of itself, and typically moves a centre by 0.1 eV, or by 0.3 for an early metal's d and 0.7 for a metal's p."}, "notes": ["The DFT code projects the states on free atoms' orbitals, made orthogonal by Löwdin's method, and our own script averages over energy, so counts and shares are approximate.", "A shell's centre is the mean energy of the middle 80% of its filled states, over all its element's atoms, and its marks are the means around their 10% and 90% points. Its count includes its share of the bonds, so a formally empty shell has one too.", "What a shell has below the lowest energy that is counted, as in the 2s bands of N, O and F, is left out, so its count can be short.", "Energies are from the valence-band top, and states are counted down to −12 eV, or −17 for Pb 6s. A shell may have gaps between its marks, so its centre is a mean and needn't be a level. Weight in a distant band can pull a mark far out, and the centre too.", "The U lowers the filled states of the shell that it acts on and raises the empty ones, so these figures depend on its size.", "In reality the 5f states of Np are much changed by spin–orbit coupling and by correlation, which are left out, so their figures are only a rough guide.", "The shares of the highest filled and the lowest empty state are means over any states that are degenerate with them. Those within 0.3 eV can differ, since a flatter band nearby can outweigh that state.", "The rest of the states lies in shells that aren't named, such as most elements' outer s, or in no orbital, as between the atoms. Most metals' empty p shells aren't projected on, so their neighbours' counts and shares take in part of that weight.", "The d shell of Np is wide enough to take in part of the neighbours' states, so its weight in the filled states can be too high.", "These states are calculated without spin–orbit coupling, which would split Pb 6p.", "The remaining notes are on the crystal's structure and ground state.", "In our tests on oxides, the gap in r²SCAN with a U missed measured ones by 0.5 eV on average, and was about as often too wide as too narrow.", "With spin–orbit coupling a gap in r²SCAN+U is usually too narrow, so it needn't be nearer the real one than the gap without.", "r²SCAN+U can choose the wrong magnetic order, or give one to a crystal that really has none."], "caution": "The crystal's structure or ground state is in some doubt; see the notes after the results.", "structure": {"cell": {"a": 5.389, "c": 10.619}, "sites": [["Pb", "2b", 0, 0, 0], ["Fe", "2c", "1/3", "2/3", 0.25], ["Np", "2d", "2/3", "1/3", 0.25], ["O", "12i", 0.002, 0.3727, 0.6471]], "relaxed_in": "r²SCAN+U (U = 2.5 eV on Fe and 1 eV on Np)", "starting_structure": "a calculated one from the Alexandria database"}, "values": {"filled_shells": {"Pb 6s": {"electrons_per_atom": 1.9, "centre_eV": -5.44, "lower_mark_eV": -7.4, "upper_mark_eV": -0.7}, "Pb 6p": {"electrons_per_atom": 0.7, "centre_eV": -3.57, "lower_mark_eV": -5.1, "upper_mark_eV": -1.4}, "Fe 3d": {"electrons_per_atom": 5.6, "centre_eV": -5.93, "lower_mark_eV": -7.0, "upper_mark_eV": -2.0}, "Np 6d": {"electrons_per_atom": 1.7, "centre_eV": -4.17, "lower_mark_eV": -6.2, "upper_mark_eV": -2.4}, "Np 5f": {"electrons_per_atom": 3.5, "centre_eV": -2.61, "lower_mark_eV": -4.2, "upper_mark_eV": -1.0}, "O 2p": {"electrons_per_atom": 4.7, "centre_eV": -2.9, "lower_mark_eV": -5.1, "upper_mark_eV": -1.0}}, "shares_within_0.3_eV_of_the_valence_band_top_percent": {"O 2p": 66, "Pb 6s": 13, "Fe 3d": 8, "Np 5f": 6, "Np 6d": 1, "Pb 6p": 1, "the rest": 5}, "shares_within_0.3_eV_of_the_conduction_band_bottom_percent": {"Np 5f": 96, "O 2p": 3}, "shares_of_the_highest_filled_state_percent": {"O 2p": 66, "Pb 6s": 13, "Fe 3d": 8, "Np 5f": 6, "Pb 6p": 1, "Np 6d": 1, "the rest": 6}, "shares_of_the_lowest_empty_state_percent": {"Np 5f": 98, "O 2p": 1, "Pb 6p": 1}}, "ground_state": {"method": "r²SCAN+U", "program": "dft", "energy_above_hull_meV_per_atom": 126, "magnetic_order": "antiferromagnetic"}, "notes_on_the_results": {"notes": ["The remaining notes are on the crystal's structure and ground state.", "The ground state's band edges weren't searched for again with spin–orbit coupling, so its gap with that may be too wide."]}, "run_times": {"this_property": ["r²SCAN+U single point with density of states (36 atoms, 54 k-points, 396-point k-mesh for the density of states, spin-polarised): 4.5 min on 16 vCPUs (Intel Xeon)."]}}